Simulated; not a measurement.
{"formula": "HfWGa", "space_group": "Pmmn", "property": "optical response and colour of a metal", "method": {"name": "r²SCAN", "program": "dft", "known_error": "In our tests on 21 metals, its reflectance near 633 nm missed the measured one by 4 percentage points in the median, but by 19 to 28 in copper, TiN and AuAl₂, and in an earlier test by 38 in VN."}, "notes": ["The spectrum is that of independent particles, without local fields or spin–orbit coupling. The free electrons' damping isn't calculated, but taken as 0.1 eV. The transitions between bands are smeared by 0.1 eV, and their lifetimes, which would smooth peaks and dips, are left out.", "A reflectance is a flat surface's at normal incidence, and the colour is that of its mirror reflection in daylight. They and ε are means over polarisations. The film is free-standing and has that mean ε, and the sunlight is AM1.5G. The sphere is far smaller than the wavelength, and a value for a range is a mean over photon energy. The dip is the lowest clear local minimum from 390 to 750 nm, and its place is only rough.", "The lowest plasmon is taken as the first energy at which ε₁ rises through zero with an ε₂ under 2, or under 5 if that zero is sharp. The strongest peak of energy loss can lie far higher. Over 8 eV ε₁ often grazes zero, so the plasmon can be many eV wide, and another zero could have counted. Its energy hasn't been tested against measurement."], "structure": {"origin_choice": 2, "cell": {"a": 3.509, "b": 4.044, "c": 7.369}, "sites": [["Hf", "2a", 0.25, 0.25, 0.1415], ["W", "2b", 0.25, 0.75, 0.5098], ["Ga", "2a", 0.25, 0.25, 0.7618]], "relaxed_in": "r²SCAN", "starting_structure": "a calculated one from the Alexandria database"}, "values": {"unscreened_plasma_energy_of_free_electrons_eV": 4.49, "least_unscreened_plasma_energy_over_polarisations_eV": 3.38, "polarisation_of_plasmon_and_onset": "along a", "lowest_plasmon_eV": 19.14, "interband_onset_eV": null, "reflectance_percent": {"450 nm": 52, "550 nm": 49, "633 nm": 50, "650 nm": 51}, "permittivity_at_633_nm": {"ε1": 3.6, "ε2": 19}, "dip_in_reflectance": {"wavelength_nm": 580, "reflectance_percent": 48}, "interband_ε2": {"0.5 eV": 50, "0.75 eV": 44, "1 eV": 31, "1.25 eV": 26, "1.5 eV": 22, "2 eV": 18, "3 eV": 17, "5 eV": 8.5}, "colour_CIELAB": {"L*": 75, "a*": 1, "b*": -3, "C*": 3}, "sunlight_absorbed_by_an_opaque_piece_percent": 44, "daylight_through_a_10_nm_film_percent": 24, "width_of_hyperbolic_range_eV": 0.0, "absorption_of_a_small_sphere_in_water_um2_per_um3": {"400 to 700 nm": 12, "700 to 1350 nm": 5.6}, "mean_interband_ε2_from_800_to_2500_nm": 34}, "ground_state": {"method": "r²SCAN", "program": "dft", "energy_above_hull_meV_per_atom": 80, "magnetic_order": "none"}, "notes_on_the_results": {"notes": ["The free electrons' plasma energy is 4.49 eV (5.3 along a, 4.5 along b and 3.4 along c). The plasmon is given for light polarised along a, where the crystal conducts best. That polarisation's ε₁ first rises through zero at 1.72 eV, but with an ε₂ of 18 that is too damped to count as a plasmon. The lowest zero that is sharp, or has little loss, is the plasmon at 19.14 eV.", "For light polarised along a, the ε₂ of the transitions between bands is already over 1 at 0.3 eV, the lowest energy that is looked at, so no onset is given. A clear window, in which it stays under 1 just above the plasmon, is looked for only where the plasmon lies under 5 eV.", "At 633 nm, depending on the polarisation, it reflects 45% along a, 51% along b and 53% along c, a contrast of 8 points.", "The absorption of a small sphere of it in water has no strong, clear peak between 0.5 and 5 eV, but rises to 60 μm² per μm³ by 5 eV. The sphere's plasmon needs ε₁ near −3.5 and a small ε₂.", "From 5.13 eV to 7.66 eV, ε₁ is negative for one polarisation and positive for another, and that is the widest of several such stretches. But to count as hyperbolic it has to be larger in size than ε₂ in both, and no such range is 0.05 eV wide. Within that stretch it comes nearest at 6.24 eV, where ε is −1.0 + 6.7i along a, −4.2 + 9.0i along b and 2.8 + 7.0i along c."]}, "run_times": {"this_property": ["r²SCAN single point with independent-particle optics (6 atoms, 540 k-points, 270-point k-mesh for the optics, 106 bands, k·p interpolation between the k-points): 74 s on 4 vCPUs (AMD EPYC)."]}}